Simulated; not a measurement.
{"formula": "Mn3Fe2RhAs3", "space_group": "Amm2", "property": "relaxed structure and formation energy", "method": {"name": "r²SCAN", "program": "dft", "known_error": "On magnetic metals in our tests, it missed measured formation enthalpies by 0.08 eV per atom and volumes by 2% on average. Its competing phases and elements may have used any of our builds. Put on one zero, their energies agreed within 0.13 meV per atom in nine of ten, but about one magnetic run in fifty ended in another state."}, "notes": ["A learned potential took the relaxation's first steps, and DFT finished it. No distortion of lower symmetry was looked for, except any that an order of spins or orbitals brings, so the crystal may be unstable against one.", "The hull is built from a list of measured and predicted phases of these elements, in the same method. Most of those were relaxed by a learned potential and then loosely by DFT, which in a few left the potential's cell as it was.", "In our tests the cohesive energies of 22 transition metals missed by 0.4 eV per atom on average, and a compound carries its elements' errors in proportion.", "The states at the Fermi level are averaged over about 0.1 eV.", "A label such as Mn1 counts that element's sites, in the structure's order.", "Our list of phases has no other structure of this formula, so none was compared.", "r²SCAN puts the magnetic metals Cr, Fe and Co too low in energy beside many of their compounds, so one that has been made can seem unstable, most of all where that element is among its competing phases. In our tests, the formation energies of CoSb, Co₂P, Zr₂Co, HfCo₂, FeGe, FeSi and Cr₃Si lay about 0.1 to 0.2 eV per atom above measured ones, but those of Pt's alloys with Cr or Fe (CrPt₃, FePt, FePt₃ and Fe₃Pt) lay about as far below.", "r²SCAN can give a metal moments that are too large, or that the real one lacks, and can choose the wrong order.", "r²SCAN's large moments on Mn made several metals' volumes over 5% too large in our tests."], "values": {"formation_energy_eV_per_atom": -0.314, "energy_above_hull_meV_per_atom": 57, "cohesive_energy_eV_per_atom": 3.99, "band_gap_eV": 0.0, "states_at_fermi_level_per_eV_per_atom": 0.38, "unenhanced_sommerfeld_coefficient_mJ_per_K2_per_mol_of_atoms": 0.89, "density_g_per_cm3": 8.0, "volume_Å3_per_atom": 13.93, "magnetic_order": "ferromagnetic", "kind_of_order_is_decided_in_this_method": true, "net_moment_μB_per_formula_unit": 14.48, "dimensions_of_bonding": 3, "is_polar": true, "nearest_neighbours_Å": {"Fe–As": 2.38, "Rh–As": 2.43, "Mn–As": 2.51}, "neighbours": {"Mn1": "5 As (1 at 2.51 and 4 at 2.64 Å), 4 Fe at 2.82 Å and 2 Rh at 2.86 Å", "Mn2": "5 As (2 at 2.57, 2 at 2.66 and 1 at 2.67 Å), 4 Fe (2 at 2.75 and 2 at 2.89 Å) and 2 Rh at 2.91 Å", "Fe": "4 As (2 at 2.38, 1 at 2.43 and 1 at 2.44 Å), 6 Mn (2 at 2.75, 2 at 2.82 and 2 at 2.89 Å), 1 Fe at 2.86 Å and 1 Rh at 2.89 Å [FeAs₄ tetrahedron, angles 93 to 116°]", "Rh": "4 As (2 at 2.43 and 2 at 2.45 Å), 6 Mn (2 at 2.86 and 4 at 2.91 Å) and 2 Fe at 2.89 Å [RhAs₄ tetrahedron, angles 91 to 117°]", "As1": "4 Fe at 2.38 Å, 2 Rh at 2.43 Å and 3 Mn (1 at 2.51 and 2 at 2.67 Å) [AsFe₄Rh₂Mn₃ tricapped trigonal prism]", "As2": "2 Fe at 2.43 and 2.44 Å, 1 Rh at 2.45 Å and 6 Mn (2 at 2.57, 2 at 2.64 and 2 at 2.66 Å)"}, "shortest_distances_of_other_pairs_Å": {"Mn–Mn": 3.31, "Rh–Rh": 3.46}, "lowest_mixture_of_other_formulas": [{"formula": "MnAs", "space_group": "P6_3/mmc", "share_of_atoms": 0.444, "formation_energy_eV_per_atom": -0.446, "structure_is_from": "the Materials Project"}, {"formula": "MnRhAs", "space_group": "P-62m", "share_of_atoms": 0.333, "formation_energy_eV_per_atom": -0.518, "structure_is_from": "the Materials Project"}, {"formula": "Fe", "share_of_atoms": 0.222}], "energy_above_that_mixture_meV_per_atom": 57}, "structure": {"cell": {"a": 3.463, "b": 11.145, "c": 6.496}, "sites": [["Mn", "2a", 0, 0, 0], ["Mn", "4d", 0, 0.2077, 0.4085], ["Fe", "4e", 0.5, 0.1282, 0.7375], ["Rh", "2b", 0.5, 0, 0.3513], ["As", "2a", 0, 0, 0.614], ["As", "4e", 0.5, 0.1676, 0.1063]], "relaxed_in": "r²SCAN", "before_relaxation": {"source": "a calculated one, made by putting other elements into a structure from the Materials Project or the Crystallography Open Database and relaxing it with the learned potential PET-OMat", "space_group": "Amm2", "cell": {"a": 3.55, "b": 10.802, "c": 6.385}, "sites": [["Mn", "2a", 0, 0, 0], ["Mn", "4d", 0, 0.2067, 0.4018], ["Fe", "4e", 0.5, 0.1279, 0.734], ["Rh", "2b", 0.5, 0, 0.345], ["As", "2a", 0, 0, 0.6129], ["As", "4e", 0.5, 0.1704, 0.0964]]}}, "notes_on_the_results": {"notes": ["Through its 5 As, each Mn shares edges with 6 Mn, 4 Fe and 2 Rh, and corners with 10 Mn (Mn–As–Mn 120 to 138°), 4 Fe and 2 Rh. Through its 4 As, Fe shares edges with 6 Mn, 1 Fe and 1 Rh, and corners with 6 Mn, 6 Fe (Fe–As–Fe 93 to 141°) and 4 Rh. Through its 4 As, Rh shares edges with 6 Mn and 2 Fe, and corners with 6 Mn, 8 Fe and 2 Rh (Rh–As–Rh 91°).", "The formation energy is relative to antiferromagnetic δ-Mn (lower in r²SCAN than its usual form), ferromagnetic bcc Fe, fcc Rh and black As (not its usual form)."]}, "run_times": {"relaxation_and_ground_state": ["The learned potential PET-OMat, first guess at the structure, which DFT may not use (9 atoms): 10 s on 4 vCPUs (Intel Xeon).", "r²SCAN single point, 10 runs (spin-polarised): from 21 s (9 atoms, 105 k-points) to 41 s (9 atoms, 324 k-points, light settings) on 4 vCPUs (AMD EPYC), summing to 5.4 min.", "r²SCAN single point, 21 runs (spin-polarised): from 12 s (9 atoms, 360 k-points, light settings) to 38 s (18 atoms, 180 k-points, light settings) on 16 vCPUs (AMD EPYC), summing to 9.7 min.", "r²SCAN relaxation, 8 runs (spin-polarised): from 18 s (18 atoms, 150 k-points, 2 steps) to 68 s (18 atoms, 162 k-points, 7 steps) on 16 vCPUs (AMD EPYC), summing to 5.4 min.", "r²SCAN single point with band energies (9 atoms, 672 k-points, bands at 278 k-points, spin-polarised): 45 s on 16 vCPUs (AMD EPYC).", "Together these used 4.6 vCPU-hours."]}}